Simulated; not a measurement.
{"formula": "Ti2Bi", "space_group": "I4/mmm", "property": "phonon spectrum", "method": {"name": "harmonic phonons by finite displacements in r²SCAN", "program": "The DFT code for the forces and phonopy 4.13 for the dynamical matrices, with our own scripts for the force constants, their interpolation and the sums", "known_error": "In our tests on crystals that r²SCAN makes magnetic metals, the highest optical frequency at Γ, without any longitudinal shift, was typically 4% from the measured one and at worst 19% (12 crystals), but it gave a stable ferromagnet (hcp Co) a large imaginary mode in two programs. Those tests had phonopy's usual interpolation, and not this one, which hasn't been tested against measurement. It's least sure for the softest sound waves, which it can make too stiff or too soft, and so for the displacements, above all in layers, chains or molecules."}, "notes": ["The force constants are from frozen waves at 5 distinct wavevectors, on a superlattice that is at least 8 Å across.", "Its magnetic state has less symmetry than its space group, as has any distortion that comes with it, which can split modes, and where it makes two kinds of one named point, the softer is listed.", "The electrons are smeared by 0.15 eV, which weakens any anomaly that comes from the Fermi surface.", "On a superlattice under 10 Å across the displacements may be off by 5% or more, since it has few of the long waves on which they rest.", "The sums over the modes are given whether or not the crystal survives to each temperature, and leave out anharmonicity, thermal expansion, the electrons' part and the spins' part.", "The k-points can move a metal's low modes far: in our tests a denser mesh raised one by half in one metal, and made a large imaginary one real in another.", "The spectrum is that of this magnetic state, and weak moments that the real metal lacks could hide an instability.", "An instability that the Fermi surface causes between the calculated wavevectors could be missed, as could a weak one to a uniform strain.", "The Debye temperature is that of a Debye spectrum with the same mean frequency, and can lie far from the usual one, which rests on the sound waves.", "Wavevectors q are in the reciprocal axes of the conventional cell.", "The vibrations are calculated without spin–orbit coupling, which can shift them with such heavy atoms.", "The remaining notes are on the crystal's structure and ground state.", "r²SCAN can give a metal moments that are too large, or that the real one lacks, and can choose the wrong order."], "values": {"has_imaginary_modes": false, "highest_frequency_cm-1": 269, "optical_frequencies_at_gamma_cm-1": [73, 74, 102, 150, 150, 166, 172, 193, 194, 200, 205, 230, 256, 258, 264], "frequencies_at_zone_boundary_cm-1": {"q = (0, 0, 1)": [28, 30, 71, 72, 80, 98, 142, 153, 153, 174, 195, 199, 199, 201, 233, 256, 258, 264], "q = (1/2, 1/2, 0)": [64, 68, 74, 75, 81, 95, 106, 134, 153, 160, 179, 181, 190, 194, 224, 231, 258, 269], "q = (1/2, 0, 1/2)": [72, 78, 82, 88, 90, 94, 119, 134, 143, 170, 176, 178, 191, 213, 217, 230, 237, 242]}, "dispersion_cm-1": {"(ζ, 0, 0)": {"ζ = 0": [0, 0, 0, 73, 74, 102, 150, 150, 166, 172, 193, 194, 200, 205, 230, 256, 258, 264], "ζ = 1/4*": [41, 50, 70, 82, 84, 95, 129, 145, 169, 173, 174, 185, 196, 203, 233, 241, 245, 254], "ζ = 1/2*": [77, 79, 79, 84, 90, 94, 121, 134, 141, 172, 174, 178, 191, 213, 217, 230, 237, 242], "ζ = 3/4*": [55, 67, 67, 80, 90, 92, 138, 147, 152, 174, 175, 188, 193, 201, 233, 241, 245, 256], "ζ = 1": [28, 30, 71, 72, 80, 98, 142, 153, 153, 174, 195, 199, 199, 201, 233, 256, 258, 264]}, "(ζ, ζ, 0)": {"ζ = 0": [0, 0, 0, 73, 74, 102, 150, 150, 166, 172, 193, 194, 200, 205, 230, 256, 258, 264], "ζ = 1/8*": [30, 30, 56, 73, 84, 99, 141, 146, 169, 172, 184, 186, 194, 208, 231, 243, 256, 259], "ζ = 1/4*": [55, 60, 71, 84, 92, 94, 132, 137, 165, 166, 167, 179, 185, 215, 225, 232, 246, 258], "ζ = 3/8*": [69, 70, 74, 79, 86, 90, 111, 139, 154, 164, 175, 179, 185, 196, 230, 233, 248, 264], "ζ = 1/2": [66, 69, 74, 76, 79, 96, 100, 139, 149, 168, 177, 183, 188, 190, 227, 230, 258, 269]}, "(0, 0, ζ)": {"ζ = 0": [0, 0, 0, 73, 74, 102, 150, 150, 166, 172, 193, 194, 200, 205, 230, 256, 258, 264], "ζ = 1/4*": [11, 12, 26, 73, 74, 102, 150, 150, 162, 174, 193, 194, 200, 205, 230, 256, 258, 264], "ζ = 1/2*": [21, 21, 50, 72, 73, 103, 151, 151, 154, 175, 194, 195, 200, 204, 232, 256, 258, 264], "ζ = 3/4*": [26, 28, 70, 72, 72, 101, 146, 152, 152, 174, 195, 197, 200, 202, 233, 256, 258, 264], "ζ = 1": [28, 30, 71, 72, 80, 98, 142, 153, 153, 174, 195, 199, 199, 201, 233, 256, 258, 264]}}, "density_of_states": {"bin_width_cm-1": 20, "percent_of_modes": [0, 1, 3, 14, 15, 3, 4, 9, 15, 9, 5, 11, 9, 1]}, "mean_frequency_cm-1": 154, "mean_frequency_by_element_cm-1": {"Ti": 186, "Bi": 89}, "debye_temperature_of_the_mean_frequency_K": 295, "widest_gap_cm-1": 0, "zero_point_energy_meV_per_atom": 28.6, "vibrational_free_energy_meV_per_atom": {"50 K": 28, "100 K": 24, "200 K": 3, "298 K": -29, "600 K": -171, "1000 K": -417}, "vibrational_entropy_J_per_K_mol_atoms": {"50 K": 4.2, "100 K": 12.8, "200 K": 26.6, "298 K": 35.8, "600 K": 52.7, "1000 K": 65.3}, "isochoric_heat_capacity_J_per_K_mol_atoms": {"50 K": 8.1, "100 K": 16.7, "200 K": 22.3, "298 K": 23.7, "600 K": 24.6, "1000 K": 24.8}, "isochoric_specific_heat_at_298_K_J_per_g_K": 0.233, "mean_on_site_force_constant_N_per_m": {"Ti": 104, "Bi": 114}, "rms_displacement_along_one_axis_at_298_K_Å": {"Ti": 0.087, "Bi": 0.081}, "rms_displacement_along_one_axis_at_0_K_Å": {"Ti": 0.046, "Bi": 0.032}, "rms_displacement_by_axis_at_298_K_Å": {"Ti": {"c": 0.084, "perpendicular to c": 0.088}, "Bi": {"c": 0.075, "perpendicular to c": 0.083}}}, "structure": {"cell": {"a": 4.329, "c": 13.799}, "sites": [["Ti", "4c", 0, 0.5, 0], ["Ti", "4e", 0, 0, 0.1312], ["Bi", "4e", 0, 0, 0.3505]], "relaxed_in": "r²SCAN", "starting_structure": "a calculated one from the Materials Project"}, "ground_state": {"method": "r²SCAN", "program": "dft", "energy_above_hull_meV_per_atom": 0, "magnetic_order": "antiferromagnetic"}, "notes_on_the_results": {"notes": ["For the interpolation, each force constant is shared among its pair's periodic images, with weights that fall as the seventh power of their distance, and the shares are then adjusted to meet Born and Huang's conditions of rotational invariance and zero stress. That leaves the modes at the superlattice's own wavevectors as they were calculated.", "The zone's boundary is listed only where a wave doubles the cell. The softest mode there has 70% of its kinetic energy on Bi and 30% on Ti, and moves the atoms mostly perpendicular to c.", "The spectrum has no gap wider than 6 cm⁻¹.", "The forces are those of its calculated antiferromagnetic order at 0 K.", "The dispersion's lines are in the reciprocal axes of the conventional cell, and run from Γ up to the wave that doubles the primitive cell. A point with * is interpolated, which is least sure for the lowest branches, and can make a real mode imaginary, or an imaginary one real. On a superlattice under 10 Å across, a low mode with * can be off by half or more, as one was in our test of HfVGe. The moments make some equivalent directions unlike. Each line is only one of those, and its indices don't say which."]}, "run_times": {"this_property": ["r²SCAN single point, 30 runs (spin-polarised): from 22 s (12 atoms, 384 k-points) to 5.0 min (24 atoms, 192 k-points) on 16 vCPUs (AMD EPYC), summing to 86 min.", "phonopy, phonon spectrum and thermal properties from given force constants (6 atoms): 2 s on 4 vCPUs (Intel Xeon).", "phonopy, phonon spectrum and thermal properties from given force constants (6 atoms): 1 s on 1 vCPU (Intel Xeon).", "phonopy, phonon density of states from given force constants (6 atoms): 1 s on 1 vCPU (Intel Xeon).", "phonopy, phonon dispersion from given force constants (6 atoms): 1 s on 1 vCPU (Intel Xeon).", "Together these used 23 vCPU-hours."]}}